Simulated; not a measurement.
{"subject": "A step of wet etching: the Si–Ge bond of SiH(GeH₃)₂–GeH₃, attacked in water by OH⁻ with N(CH₃)₄⁺, with 3 further water molecules", "context": "The cluster is a free molecule that stands for one site of SiGe, with no lattice to hold it. The etchant is met in concentrated TMAH. Clusters and etchants are crossed systematically, so this needn't be a workable etch, and one step's rate isn't a film's etch rate.", "cluster_smiles": "[GeH3][SiH:1]([GeH3])[GeH3:2]", "etchant_smiles": "[OH-:3].C[N+](C)(C)C", "numbered_atoms": "1 is the centre, 2 leaves it, and 3 or an atom like it attacks. Protons on N, O, S and halogens are free to move, so the names are of the starting forms.", "total_charge": 0, "method": {"search": "A learned potential (OrbMol-v2), with a correction for the solvent that we fitted to DFT, searched at random for the complexes, intermediates and saddles, with protons passing directly or by way of the other molecules. It kept only paths on which the named etchant breaks the named bond, though a water may bind the centre too, and which leave the cluster's other bonds whole. So an attack by another of the molecules, on another bond or on a capping group may be faster. Most of that search ran on a quicker network that we taught to copy the potential, which then refined the lowest. All structures are closed shells, so no path by way of radicals, or of the solid's own electrons and holes, was searched.", "structures_and_vibrations": "B3LYP-D4 in PySCF, in a C-PCM continuum of water with SMD's radii (but at least 2 Å for metals), then converged the lowest candidates, followed each saddle downhill to both its ends by relaxations in short steps, and gave the vibrations, by differences of its forces. Its basis is def2-SVP on H to F, and def2-TZVP on heavier atoms without the main groups' f functions, with diffuse functions on N, chalcogens and halogens. Every structure, vibration and energy here is from DFT or beyond. ", "energies": "Final energies are single points by PySCF, in the def2-TZVPD basis with density fitting, in SMD's continuum of water at 25 °C, with SMD18's radii for Br and I and at least 2 Å for each metal. Elements past Kr have def2's scalar-relativistic core potentials, and there is no other relativity, no spin–orbit coupling and no counterpoise correction. The second continuum is C-PCM, with 1.2 times the van der Waals radii (1.32 Å for H, and at least 2.4 Å for metals) and no surface tensions. The values in a vacuum are on the same structures. There most ions with two or more negative charges don't bind their last electrons, which only the basis holds in. CCSD(T) is a composite estimate of its basis limit in a vacuum, with ωB97M-V's solvation energy added: Hartree–Fock in quadruple zeta, MP2's correlation extrapolated from triple and quadruple zeta (both by PySCF), and Psi4's DLPNO-CCSD(T) less its local MP2 in triple zeta, with its normal cut-offs, but for a tight one on pairs and looser ones on triples. The bases are jun-cc-pV(n+d)Z for H, B to F and Al to Cl, cc-pwCVnZ for the d block, and aug-cc-pwCVnZ less its highest diffuse shell for the heavier p block, with core potentials from Cu on. The d block's outer cores and the heavier p block's d shells are correlated, and other cores are frozen. On 14 small reactions of ours, the local approximation was 0.014 eV (0.6% of their mean size) from canonical CCSD(T) on average, and at most 0.04 eV (3%), and bound every complex a little too weakly.", "charges_and_bond_orders": "Charges, Wiberg's bond orders (both in intrinsic atomic orbitals) and frontier levels are ωB97M-V's in SMD. Atoms are numbered by their lines in that point's own structure, and angles are in degrees.", "free_energies": "A free energy adds to each method's energy the zero-point and thermal terms of a rigid rotor and harmonic oscillator, with Grimme's free-rotor entropy for soft modes, at 1 mol/L. Each state is the lowest arrangement that was found for it, with no symmetry number or entropy of conformers, so values are for one bond. Changes of conformer and of hydrogen bonds, the moves of protons away from an intermediate's centre or within the reactants' and products' complexes, and a metal's uptake of water are all taken to be fast.", "barriers_and_rates": "The barrier is the largest rise in free energy along the path, from the separate reactants, their complex, or any intermediate that is reached before that rise's top. B3LYP-D4, with estimated thermal terms, judges which minima off the path are so reached. But where such a minimum seemed deep enough to raise the barrier, and its way in lay within about 30 kJ/mol of that top, ωB97M-V at 25 °C settles it for all methods. Every method's barrier is along the path that is lowest by ωB97M-V, which needn't be its own lowest. Rates are Eyring's, with no tunnelling or recrossing. The continuum is that of pure water at 25 °C at every temperature, which is a rough stand-in for a hot or concentrated bath, and its own entropy is counted in the energy. Bringing molecules together costs a gas's entropy here, so a barrier from the separate reactants probably grows too fast with temperature, by roughly 15 kJ/mol in 100 K, and these rates give no reliable activation energy."}, "known_errors": "These calculations missed their check against measurements, in every method. On 31 measured rates of molecules in water, ωB97M-V's barriers are 13 kJ/mol (17%) off on average, which is over a hundredfold in rate. It orders 49 of 53 clearly different pairs of molecules' rates rightly, but its differences are about as far off as the measured ones are large. Against 19 etch rates of Si, Ge and their compounds, each taken as one site's barrier, it's 27 kJ/mol (30%) off, and orders only 16 of 21 clear pairs rightly, so it doesn't predict selectivities. Its 22 activation energies are 30 kJ/mol (51%) too low on average. No molecule tested an oxidation, fluoride's attack on Si, or any bond of Si or Ge but Si–O, and nothing tested HfO₂, ZrO₂, a low-k film or any III–V compound but AlN. For bonds of Ge, ωB97M-V rightly makes SiGe slower than Si in TMAH, but with a barrier 40 kJ/mol (46%) too high. That of Ge in H₂O₂ is 57 (83%) too high, which wrongly makes it slower than Si there, though it really etches far faster. Water's own path also runs in such a bath, so a barrier above water's doesn't mean that this etchant slows the step. In our own tests, three new searches in place of the one, with an earlier and less thorough way of following them up, moved 102 barriers by 4 kJ/mol (6%) on average, 13 of them by over 10, and by at most 26. Converging and vibrating the structures again in a triple-zeta basis on every atom moved 21 smaller cases' barriers by 1.2 kJ/mol (1.4%) on average, and by at most 4. The forces leave out the grid's response. Adding it, on a finer grid, moved 34 structures' free energies by 0.3 kJ/mol on average (0.4% of a typical barrier), and by at most 3.", "separate_reactants": {"about": "The zero of every level is the cluster alone at 1 mol/L, and the etchant together with its waters at 1 mol/L, each in the continuum. That leaves out the coming together of C₄H₁₂N⁺ and OH⁻ from a dilute bath, whose free energy is +6 kJ/mol by ωB97M-V at 1 mol/L, from three waters round each.", "cluster": {"centre": "Si2", "centre's_charge": 0.14, "centre's_neighbours": [{"atoms": "Si2–Ge4", "group": "GeH₃, which leaves", "length_ang": 2.39, "bond_order": 0.99, "charge": 0.24}, {"atoms": "Si2–Ge1", "group": "GeH₃", "length_ang": 2.39, "bond_order": 0.99, "charge": 0.24, "angle_from_the_leaving_atom": 110}, {"atoms": "Si2–Ge3", "group": "GeH₃", "length_ang": 2.391, "bond_order": 0.99, "charge": 0.24, "angle_from_the_leaving_atom": 110}, {"atoms": "Si2–H8", "group": "H", "length_ang": 1.49, "bond_order": 0.96, "charge": -0.1, "angle_from_the_leaving_atom": 109}], "highest_filled_eV": -9.488, "lowest_empty_eV": 1.269}, "etchant_with_its_waters": {"molecules": "C₄H₁₂N⁺ + OH⁻ + 3 H₂O", "highest_filled_eV": -9.823}}, "mechanism": "associative: the centre takes a new group, and the bond breaks afterwards", "lowest_path_found": [{"point": "the reactants' complex", "molecules": "C₄H₁₂N⁺ + Ge₃SiH₁₀ + OH⁻ + 3 H₂O", "free_energy_at_25_C_kJ_per_mol": {"ωB97M-V": 26.1, "PBE0-D3(BJ)": 24.6, "r²SCAN-D4": 30.1, "LC-ωPBE-D3(BJ)": 23.9, "ωB97M-V in C-PCM": 42.8}, "energy_without_thermal_terms_by_ωB97M-V_kJ_per_mol": -30.8, "centre": "Si2", "centre's_charge": 0.13, "centre's_neighbours": [{"atoms": "Si2–Ge4", "group": "GeH₃, which leaves", "length_ang": 2.391, "bond_order": 1.0, "charge": 0.24}, {"atoms": "Si2–Ge1", "group": "GeH₃", "length_ang": 2.392, "bond_order": 0.99, "charge": 0.25, "angle_from_the_leaving_atom": 111}, {"atoms": "Si2–Ge3", "group": "GeH₃", "length_ang": 2.392, "bond_order": 0.99, "charge": 0.24, "angle_from_the_leaving_atom": 110}, {"atoms": "Si2–H17", "group": "H", "length_ang": 1.491, "bond_order": 0.96, "charge": -0.1, "angle_from_the_leaving_atom": 109}]}, {"point": "saddle 1", "what": "Between the two ends of its descents, Si2–O12 forms.", "unstable_mode_per_cm": "118i", "that_mode_mostly_changes": ["Si2–O12"], "free_energy_at_25_C_kJ_per_mol": {"ωB97M-V": 47.1, "PBE0-D3(BJ)": 52.1, "r²SCAN-D4": 51.6, "LC-ωPBE-D3(BJ)": 53.1, "ωB97M-V in C-PCM": 38.3}, "energy_without_thermal_terms_by_ωB97M-V_kJ_per_mol": -20.9, "centre": "Si2", "centre's_charge": 0.27, "centre's_neighbours": [{"atoms": "Si2–Ge4", "group": "GeH₃, which leaves", "length_ang": 2.384, "bond_order": 0.98, "charge": 0.23}, {"atoms": "Si2–Ge1", "group": "GeH₃", "length_ang": 2.445, "bond_order": 0.88, "charge": 0.11, "angle_from_the_leaving_atom": 101}, {"atoms": "Si2–Ge3", "group": "GeH₃", "length_ang": 2.384, "bond_order": 0.98, "charge": 0.24, "angle_from_the_leaving_atom": 115}, {"atoms": "Si2–O12", "group": "OH", "length_ang": 2.418, "bond_order": 0.14, "charge": -0.91, "hydrogen_bonds_accepted": 2, "angle_from_the_leaving_atom": 82}, {"atoms": "Si2–H17", "group": "H", "length_ang": 1.478, "bond_order": 0.94, "charge": -0.12, "angle_from_the_leaving_atom": 118}]}, {"point": "intermediate 1", "what": "an adduct", "molecules": "Ge₃SiH₁₁O⁻ + C₄H₁₂N⁺ + 3 H₂O", "free_energy_at_25_C_kJ_per_mol": {"ωB97M-V": 19.3, "PBE0-D3(BJ)": 27.2, "r²SCAN-D4": 28.9, "LC-ωPBE-D3(BJ)": 37.6, "ωB97M-V in C-PCM": 9.0}, "energy_without_thermal_terms_by_ωB97M-V_kJ_per_mol": -45.2, "centre": "Si2", "centre's_charge": 0.6, "centre's_neighbours": [{"atoms": "Si2–Ge4", "group": "GeH₃, which leaves", "length_ang": 2.385, "bond_order": 0.96, "charge": 0.18}, {"atoms": "Si2–Ge1", "group": "GeH₃", "length_ang": 2.386, "bond_order": 0.96, "charge": 0.2, "angle_from_the_leaving_atom": 116}, {"atoms": "Si2–Ge3", "group": "GeH₃", "length_ang": 2.93, "bond_order": 0.4, "charge": -0.22, "angle_from_the_leaving_atom": 82}, {"atoms": "Si2–O12", "group": "OH", "length_ang": 1.77, "bond_order": 0.53, "charge": -0.87, "hydrogen_bonds_accepted": 2, "angle_from_the_leaving_atom": 102}, {"atoms": "Si2–H17", "group": "H", "length_ang": 1.479, "bond_order": 0.91, "charge": -0.15, "angle_from_the_leaving_atom": 117}]}, {"point": "held point 1", "what": "No lower saddle was found for this part, in which Si2–Ge4 breaks. In its place this is the structure relaxed with Si2–Ge4 held apart, from which DFT falls to the bonded side when it's let go.", "force_left_on_that_bond_eV_per_ang": 0.13, "free_energy_at_25_C_kJ_per_mol": {"ωB97M-V": 27.0, "PBE0-D3(BJ)": 45.5, "r²SCAN-D4": 45.9, "LC-ωPBE-D3(BJ)": 51.6, "ωB97M-V in C-PCM": 21.1}, "energy_without_thermal_terms_by_ωB97M-V_kJ_per_mol": -27.9, "centre": "Si2", "centre's_charge": 0.72, "centre's_neighbours": [{"atoms": "Si2–Ge4", "group": "GeH₃, which leaves", "length_ang": 3.906, "bond_order": 0.07, "charge": -0.43}, {"atoms": "Si2–Ge1", "group": "GeH₃", "length_ang": 2.399, "bond_order": 0.95, "charge": 0.18, "angle_from_the_leaving_atom": 73}, {"atoms": "Si2–Ge3", "group": "GeH₃", "length_ang": 2.392, "bond_order": 0.98, "charge": 0.2, "angle_from_the_leaving_atom": 71}, {"atoms": "Si2–O13", "group": "OH", "length_ang": 1.697, "bond_order": 0.69, "charge": -0.88, "hydrogen_bonds_accepted": 1, "angle_from_the_leaving_atom": 174}, {"atoms": "Si2–H17", "group": "H", "length_ang": 1.487, "bond_order": 0.92, "charge": -0.14, "angle_from_the_leaving_atom": 77}], "other_imaginary_modes_counted_as_real_per_cm": ["9i"]}, {"point": "intermediate 2", "what": "an intermediate with the bond broken and a new group on the centre", "molecules": "C₄H₁₂N⁺ + Ge₂SiH₈O + GeH₃⁻ + 3 H₂O", "free_energy_at_25_C_kJ_per_mol": {"ωB97M-V": 10.6, "PBE0-D3(BJ)": 20.1, "r²SCAN-D4": 20.5, "LC-ωPBE-D3(BJ)": 31.4, "ωB97M-V in C-PCM": 6.0}, "energy_without_thermal_terms_by_ωB97M-V_kJ_per_mol": -50.0, "centre": "Si2", "centre's_charge": 0.75, "centre's_neighbours": [{"atoms": "Si2–Ge4", "group": "GeH₃, which leaves", "length_ang": 4.334, "bond_order": 0, "charge": -0.36}, {"atoms": "Si2–Ge1", "group": "GeH₃", "length_ang": 2.394, "bond_order": 0.96, "charge": 0.19, "angle_from_the_leaving_atom": 130}, {"atoms": "Si2–Ge3", "group": "GeH₃", "length_ang": 2.396, "bond_order": 0.96, "charge": 0.19, "angle_from_the_leaving_atom": 71}, {"atoms": "Si2–O13", "group": "OH", "length_ang": 1.664, "bond_order": 0.75, "charge": -0.88, "hydrogen_bonds_accepted": 1, "angle_from_the_leaving_atom": 41}, {"atoms": "Si2–H17", "group": "H", "length_ang": 1.492, "bond_order": 0.9, "charge": -0.16, "angle_from_the_leaving_atom": 120}]}, {"point": "saddle 2", "what": "Between the two ends of its descents, H42 moves from O13 to Ge4.", "unstable_mode_per_cm": "1384i", "that_mode_mostly_changes": ["O13–H42", "Ge4–H42"], "free_energy_at_25_C_kJ_per_mol": {"ωB97M-V": 23.9, "PBE0-D3(BJ)": 27.5, "r²SCAN-D4": 19.3, "LC-ωPBE-D3(BJ)": 37.5, "ωB97M-V in C-PCM": 14.2}, "energy_without_thermal_terms_by_ωB97M-V_kJ_per_mol": -25.4, "centre": "Si2", "centre's_charge": 0.75, "centre's_neighbours": [{"atoms": "Si2–Ge4", "group": "GeH₃, which leaves", "length_ang": 4.15, "bond_order": 0, "charge": -0.11}, {"atoms": "Si2–Ge1", "group": "GeH₃", "length_ang": 2.399, "bond_order": 0.94, "charge": 0.17, "angle_from_the_leaving_atom": 127}, {"atoms": "Si2–Ge3", "group": "GeH₃", "length_ang": 2.401, "bond_order": 0.94, "charge": 0.17, "angle_from_the_leaving_atom": 72}, {"atoms": "Si2–O13", "group": "OH", "length_ang": 1.643, "bond_order": 0.82, "charge": -0.94, "hydrogen_bonds_accepted": 2, "angle_from_the_leaving_atom": 41}, {"atoms": "Si2–H17", "group": "H", "length_ang": 1.496, "bond_order": 0.9, "charge": -0.17, "angle_from_the_leaving_atom": 126}], "other_changing_bonds": [{"atoms": "Ge4–H42", "length_ang": 1.836, "bond_order": 0.56}, {"atoms": "O13–H42", "length_ang": 1.26, "bond_order": 0.37}], "other_imaginary_modes_counted_as_real_per_cm": ["16i"]}, {"point": "the products' complex", "molecules": "C₄H₁₂N⁺ + Ge₂SiH₇O⁻ + GeH₄ + 3 H₂O", "free_energy_at_25_C_kJ_per_mol": {"ωB97M-V": -50.5, "PBE0-D3(BJ)": -33.9, "r²SCAN-D4": -43.8, "LC-ωPBE-D3(BJ)": -39.7, "ωB97M-V in C-PCM": -53.8}, "energy_without_thermal_terms_by_ωB97M-V_kJ_per_mol": -105.1, "centre": "Si2", "centre's_charge": 0.81, "centre's_neighbours": [{"atoms": "Si2–Ge4", "group": "GeH₄, which leaves", "length_ang": 6.815, "bond_order": 0, "charge": 0.38}, {"atoms": "Si2–Ge1", "group": "GeH₃", "length_ang": 2.407, "bond_order": 0.92, "charge": 0.14}, {"atoms": "Si2–Ge3", "group": "GeH₃", "length_ang": 2.411, "bond_order": 0.91, "charge": 0.13}, {"atoms": "Si2–O5", "group": "O", "length_ang": 1.606, "bond_order": 0.94, "charge": -1.06, "hydrogen_bonds_accepted": 2}, {"atoms": "Si2–H17", "group": "H", "length_ang": 1.502, "bond_order": 0.87, "charge": -0.19}]}], "barrier": {"at_25_C_kJ_per_mol": {"ωB97M-V": 47.1, "PBE0-D3(BJ)": 52.1, "r²SCAN-D4": 51.6, "LC-ωPBE-D3(BJ)": 53.1}, "range_over_the_methods_kJ_per_mol": 10.3, "that_range_as_percent_of_ωB97M-V's_barrier": 22, "by_ωB97M-V_it_runs": "from the separate reactants to saddle 1", "its_parts_by_ωB97M-V_kJ_per_mol": {"energy_in_a_vacuum": -97.5, "the_continuum": 76.7, "zero_point_energy": 8.7, "thermal_enthalpy": -0.9, "minus_T_times_entropy": 60.2}, "the_same_rise_by_the_structures'_B3LYP-D4_kJ_per_mol": 60.5}, "rates": [{"celsius": 25, "barrier_by_ωB97M-V_kJ_per_mol": 47.1, "log10_of_the_rate_per_second_with_1_mol_per_L_of_etchant_with_its_parts_together": {"ωB97M-V": 4.5, "PBE0-D3(BJ)": 3.7, "r²SCAN-D4": 3.8, "LC-ωPBE-D3(BJ)": 3.5, "ωB97M-V in C-PCM": 5.3}}, {"celsius": 80, "barrier_by_ωB97M-V_kJ_per_mol": 58.4, "log10_of_the_rate_per_second_with_1_mol_per_L_of_etchant_with_its_parts_together": {"ωB97M-V": 4.2, "PBE0-D3(BJ)": 3.5, "r²SCAN-D4": 3.6, "LC-ωPBE-D3(BJ)": 3.3, "ωB97M-V in C-PCM": 5.1}}], "net_reaction": {"about": "That bond's reaction with the neutral reagent, between separate molecules in the continuum with no explicit water, each at 1 mol/L but for water, which is pure. Against eight measured equilibria, ωB97M-V's net reactions are 28 kJ/mol (109%) too favourable for the four in which HF replaces a borate's OH, and 6 (47%) off on average for the rest.", "smiles": "O + [GeH3][SiH]([GeH3])[GeH3] >> O[SiH]([GeH3])[GeH3] + [GeH4]", "free_energy_at_25_C_kJ_per_mol": {"ωB97M-V": -49.6, "PBE0-D3(BJ)": -32.9, "r²SCAN-D4": -45.8, "LC-ωPBE-D3(BJ)": -39.9, "CCSD(T)": -44.1, "ωB97M-V in C-PCM": -53.7}, "energy_without_thermal_terms_by_ωB97M-V_kJ_per_mol": -30.7}, "other_saddles_or_held_points": {"about": "These are the structures' own B3LYP-D4 energies, with no thermal terms, above the reactants' complex. None is on the paths above.", "list": [{"between": ["the reactants' complex", "intermediate 2"], "is_a_saddle": true, "energy_kJ_per_mol": 39.8, "changing_bonds_ang": ["Si–Ge 2.44", "Si–O 2.51", "O–H 1.44", "O–H 1.07"]}]}, "starts_in_the_search": 9009, "series": ["Si–GeH₃, with H or GeH₃ on the centre, in which what changes is the number of GeH₃ groups on the centre", "SiH–GeH₃, with SiH₃ or GeH₃ on the centre, in which what changes is the number of GeH₃ groups on the centre", "MH with three M′H₃ groups, one of which leaves, in which what changes is the elements M and M′", "SiH(GeH₃)₂–GeH₃ with each etchant"], "structures_ang": {"the separate cluster": ["Ge -1.909 -0.690 0.993", "Si -0.333 0.466 -0.381", "Ge 1.278 1.575 0.994", "Ge 0.770 -1.084 -1.828", "H -2.629 0.277 1.957", "H -1.181 -1.755 1.840", "H -2.979 -1.405 0.141", "H -1.051 1.481 -1.202", "H 0.602 2.580 1.951", "H 2.040 0.540 1.848", "H 2.310 2.343 0.141", "H 1.814 -0.373 -2.716", "H 1.503 -2.151 -0.988", "H -0.236 -1.806 -2.750"], "the reactants' complex": ["Ge -0.753 -1.502 -2.608", "Si 1.591 -1.267 -3.028", "Ge 2.277 1.021 -3.161", "Ge 2.865 -2.386 -1.342", "O -3.369 -0.981 0.733", "C -1.257 2.066 1.779", "N -0.279 1.877 0.658", "C 0.457 0.584 0.847", "C 0.699 3.012 0.653", "C -1.018 1.848 -0.646", "O -1.854 -1.981 2.612", "O 0.009 -3.134 1.176", "O -0.450 -0.610 4.329", "H -1.572 -0.407 -3.322", "H -1.245 -2.878 -3.109", "H -1.049 -1.414 -1.101", "H 1.878 -1.905 -4.345", "H 1.223 1.886 -3.883", "H 2.500 1.611 -1.756", "H 3.606 1.134 -3.940", "H 2.729 -1.648 0.004", "H 4.362 -2.419 -1.722", "H 2.388 -3.841 -1.147", "H -2.818 -1.012 -0.063", "H -1.953 1.220 1.778", "H -1.795 3.007 1.615", "H -0.699 2.103 2.722", "H 0.988 0.623 1.804", "H -0.270 -0.235 0.847", "H 1.164 0.463 0.019", "H 1.401 2.862 -0.175", "H 1.232 3.016 1.611", "H 0.145 3.949 0.520", "H -0.295 1.689 -1.454", "H -1.533 2.807 -0.775", "H -1.740 1.025 -0.618", "H -2.359 -2.662 3.078", "H -2.781 -1.373 1.465", "H -0.724 -2.695 1.727", "H 0.025 -2.634 0.347", "H -1.018 -1.132 3.663", "H -0.711 0.314 4.208"], "saddle 1": ["Ge -2.050 1.193 -2.220", "Si 0.325 0.679 -1.955", "Ge 0.979 0.273 -4.211", "Ge 1.118 2.726 -1.024", "O 1.850 -2.495 1.045", "C -2.960 0.243 2.701", "N -1.662 -0.363 2.259", "C -0.729 0.725 1.821", "C -1.913 -1.302 1.117", "C -1.046 -1.119 3.398", "O 2.363 -2.575 -1.715", "O 2.610 -0.004 -1.557", "O 2.976 0.064 0.998", "H -2.763 1.672 -0.922", "H -2.321 2.327 -3.251", "H -2.916 -0.003 -2.718", "H 0.216 -0.488 -1.056", "H -0.103 0.707 -5.232", "H 2.269 1.046 -4.567", "H 1.257 -1.226 -4.462", "H 1.412 2.604 0.488", "H 0.085 3.871 -1.180", "H 2.421 3.198 -1.709", "H 2.197 -1.582 1.170", "H -3.392 0.790 1.855", "H -3.631 -0.563 3.020", "H -2.758 0.925 3.535", "H -0.558 1.398 2.669", "H 0.212 0.268 1.499", "H -1.194 1.268 0.991", "H -2.370 -0.736 0.297", "H -0.954 -1.725 0.799", "H -2.590 -2.093 1.461", "H -1.742 -1.908 3.708", "H -0.101 -1.555 3.054", "H -0.868 -0.420 4.223", "H 1.997 -2.647 0.084", "H 3.226 -2.968 -1.911", "H 2.518 -1.564 -1.720", "H 3.274 0.453 -2.092", "H 2.858 0.096 -0.020", "H 2.457 0.811 1.329"], "intermediate 1": ["Ge 0.864 -1.632 4.150", "Si 0.205 -0.496 2.158", "Ge 3.049 0.205 2.114", "Ge -0.041 1.870 2.327", "O -3.297 -1.277 -1.711", "C -0.558 1.367 -1.815", "N 0.584 0.603 -2.413", "C 1.813 0.811 -1.581", "C 0.242 -0.857 -2.444", "C 0.835 1.089 -3.809", "O -1.910 -3.016 0.065", "O -1.474 -1.034 1.995", "O -3.197 0.424 0.431", "H 1.371 -0.631 5.212", "H 2.005 -2.644 3.894", "H -0.298 -2.432 4.805", "H 0.621 -1.042 0.848", "H 3.586 1.406 1.218", "H 3.951 0.491 3.394", "H 3.953 -0.940 1.476", "H -1.525 2.334 2.414", "H 0.576 2.620 1.125", "H 0.659 2.405 3.599", "H -3.304 -0.591 -0.997", "H -0.729 0.996 -0.799", "H -1.448 1.206 -2.433", "H -0.291 2.430 -1.792", "H 1.613 0.446 -0.569", "H 2.640 0.251 -2.033", "H 2.043 1.883 -1.560", "H 0.051 -1.190 -1.417", "H -0.654 -0.991 -3.060", "H 1.090 -1.403 -2.873", "H -0.073 0.931 -4.402", "H 1.672 0.520 -4.230", "H 1.082 2.157 -3.765", "H -2.398 -2.497 -0.610", "H -4.226 -1.530 -1.821", "H -1.978 -1.110 2.820", "H -2.552 -0.061 1.005", "H -1.752 -2.368 0.786", "H -2.799 1.298 0.296"], "held point 1": ["Ge -2.150 -0.064 1.926", "Si -2.817 -1.659 0.263", "Ge -1.051 -2.943 -0.713", "Ge -0.955 -3.632 3.074", "O -1.194 2.955 -1.135", "C 1.793 1.771 0.872", "N 2.148 0.566 0.055", "C 1.055 0.293 -0.933", "C 3.430 0.819 -0.680", "C 2.317 -0.618 0.959", "O -1.883 0.770 -2.628", "O 1.146 4.006 -2.140", "O -3.491 -0.826 -1.052", "H -0.651 -0.128 2.267", "H -2.946 -0.239 3.238", "H -2.440 1.365 1.402", "H -3.877 -2.544 0.815", "H 0.279 -2.810 0.043", "H -0.816 -2.470 -2.168", "H -1.432 -4.438 -0.767", "H -0.222 -5.032 2.777", "H 0.422 -2.814 3.186", "H -1.054 -3.897 4.658", "H -1.485 2.182 -1.681", "H 2.602 1.955 1.589", "H 0.853 1.568 1.398", "H 1.676 2.627 0.198", "H 1.314 -0.607 -1.502", "H 0.965 1.157 -1.599", "H 0.120 0.138 -0.385", "H 3.670 -0.071 -1.275", "H 4.221 1.012 0.055", "H 3.292 1.689 -1.332", "H 1.372 -0.795 1.484", "H 2.579 -1.489 0.346", "H 3.117 -0.397 1.674", "H -2.377 0.980 -3.434", "H -2.480 0.185 -2.105", "H -1.947 3.564 -1.136", "H 0.916 4.534 -2.919", "H -4.302 -0.319 -0.886", "H 0.284 3.656 -1.810"], "intermediate 2": ["Ge 2.492 0.977 2.228", "Si 2.001 -1.322 1.777", "Ge 0.335 -2.147 3.289", "Ge -1.226 -3.061 -0.537", "O 3.027 2.110 -1.814", "C -2.566 0.806 -1.219", "N -1.621 1.446 -0.248", "C -0.238 1.452 -0.827", "C -1.618 0.664 1.032", "C -2.057 2.853 0.024", "O 2.312 -0.544 -2.201", "O -0.081 -1.084 -3.583", "O 1.551 -1.527 0.188", "H 1.226 1.851 2.320", "H 3.410 1.588 1.145", "H 3.239 1.084 3.578", "H 3.255 -2.091 2.021", "H 0.838 -1.938 4.736", "H -1.008 -1.408 3.148", "H 0.077 -3.657 3.099", "H -2.611 -2.803 0.209", "H -1.411 -4.642 -0.670", "H -1.800 -2.735 -2.000", "H 3.123 2.187 -0.853", "H -3.570 0.804 -0.777", "H -2.557 1.389 -2.148", "H -2.230 -0.219 -1.408", "H 0.066 0.417 -1.006", "H 0.437 1.927 -0.107", "H -0.255 2.015 -1.766", "H -0.913 1.136 1.726", "H -1.302 -0.361 0.809", "H -2.632 0.671 1.448", "H -2.044 3.409 -0.921", "H -3.070 2.830 0.441", "H -1.359 3.301 0.740", "H 3.047 -1.078 -2.536", "H 2.105 -0.913 -1.304", "H 2.782 1.166 -1.955", "H 0.758 -0.898 -3.107", "H -0.598 -1.628 -2.962", "H 0.685 -2.028 -0.008"], "saddle 2": ["Ge 0.398 -2.480 2.091", "Si -0.007 -2.557 -0.273", "Ge 2.090 -2.479 -1.440", "Ge -0.121 0.677 -2.870", "O -4.971 -1.751 -0.330", "C 2.151 1.198 0.494", "N 1.206 2.191 1.099", "C 1.691 2.577 2.462", "C -0.157 1.575 1.208", "C 1.134 3.408 0.228", "O -2.883 -0.361 0.935", "O -3.099 -2.317 -2.361", "O -1.060 -1.403 -0.780", "H 1.322 -1.318 2.512", "H -0.914 -2.334 2.897", "H 1.077 -3.790 2.556", "H -0.567 -3.916 -0.549", "H 2.945 -3.700 -1.022", "H 1.912 -2.557 -2.974", "H 2.927 -1.219 -1.138", "H -0.638 2.160 -2.730", "H 1.421 0.939 -3.046", "H -0.526 0.384 -4.365", "H -4.328 -1.225 0.197", "H 1.781 0.926 -0.500", "H 3.142 1.659 0.421", "H 2.184 0.312 1.138", "H 0.987 3.299 2.892", "H 2.687 3.026 2.364", "H 1.739 1.674 3.082", "H -0.838 2.312 1.648", "H -0.087 0.688 1.845", "H -0.490 1.294 0.204", "H 0.774 3.106 -0.763", "H 0.440 4.123 0.686", "H 2.138 3.844 0.155", "H -2.185 -0.703 0.316", "H -2.929 0.589 0.757", "H -2.925 -3.254 -2.537", "H -4.428 -2.035 -1.098", "H -2.336 -2.017 -1.802", "H -0.656 -0.544 -1.607"], "the products' complex": ["Ge -3.374 -1.604 0.719", "Si -2.922 0.706 1.221", "Ge -3.216 1.939 -0.830", "Ge 2.218 -3.700 0.437", "O -1.479 0.913 1.895", "C 0.012 -0.471 -1.053", "N 1.164 0.347 -1.549", "C 2.213 0.429 -0.481", "C 0.685 1.727 -1.884", "C 1.744 -0.295 -2.772", "O 1.976 1.153 3.113", "O 0.179 -0.961 2.615", "O 0.216 2.869 1.720", "H -3.351 -2.506 1.980", "H -2.343 -2.210 -0.262", "H -4.766 -1.801 0.067", "H -4.058 1.153 2.097", "H -4.714 2.222 -1.117", "H -2.673 1.206 -2.079", "H -2.510 3.318 -0.797", "H 0.721 -3.491 0.729", "H 2.487 -3.431 -1.054", "H 3.043 -2.724 1.291", "H -0.122 3.602 2.255", "H -0.387 0.003 -0.150", "H 0.372 -1.479 -0.823", "H -0.754 -0.507 -1.836", "H 1.773 0.901 0.403", "H 2.547 -0.587 -0.243", "H 3.049 1.028 -0.860", "H -0.079 1.650 -2.666", "H 1.539 2.317 -2.237", "H 0.258 2.175 -0.980", "H 2.089 -1.301 -2.505", "H 2.583 0.317 -3.124", "H 0.962 -0.350 -3.539", "H 1.443 0.339 2.971", "H 1.446 1.842 2.654", "H 0.414 -1.468 1.823", "H -0.498 -0.278 2.303", "H 2.610 -5.148 0.781", "H -0.500 2.153 1.767"]}, "run_times": ["search by a learned potential (OrbMol-v2) plus a model of solvation (42 atoms): 1,330 s on 32 vCPUs (AMD EPYC).", "convergence of saddles, with the descents to their ends, by B3LYP-D4 in C-PCM water, in PySCF, 4 runs (42 atoms): 1,021 to 4,240 s each on 16 vCPUs (AMD EPYC).", "relaxation of the lowest candidates by B3LYP-D4 in C-PCM water, in PySCF, 4 runs (42 atoms): 1,638 to 2,205 s each on 16 vCPUs (AMD EPYC, Intel Xeon).", "vibrations by B3LYP-D4 in C-PCM water, in PySCF, 14 runs (42 atoms): 1,435 to 3,149 s each on 32 vCPUs (AMD EPYC, Intel Xeon).", "def2-TZVPD single points in PySCF, in four functionals in SMD water, and in ωB97M-V also in C-PCM and a vacuum, 8 runs (42 atoms): 1,006 to 2,522 s each on 16 vCPUs (AMD EPYC, Intel Xeon).", "search by a learned potential (OrbMol-v2) plus a model of solvation, 3 runs (12 to 28 atoms): 19 to 2,044 s each on 16 vCPUs (AMD EPYC, Intel Xeon).", "relaxation of the lowest candidates by B3LYP-D4 in C-PCM water, in PySCF, 4 runs (3 to 14 atoms): 17 to 132 s each on 4 vCPUs (AMD EPYC).", "vibrations by B3LYP-D4 in C-PCM water, in PySCF, 2 runs (14 to 28 atoms): 179 to 659 s each on 16 vCPUs (AMD EPYC).", "relaxation of the lowest candidates by B3LYP-D4 in C-PCM water, in PySCF (28 atoms): 419 s on 8 vCPUs (AMD EPYC).", "search by a learned potential (OrbMol-v2) plus a model of solvation, 2 runs (3 to 5 atoms): 10 to 15 s each on 4 vCPUs (AMD EPYC).", "vibrations by B3LYP-D4 in C-PCM water, in PySCF, 3 runs (3 to 12 atoms): 7 to 295 s each on 4 vCPUs (AMD EPYC).", "def2-TZVPD single points in PySCF, in four functionals in SMD water, and in ωB97M-V also in C-PCM and a vacuum, 5 runs (3 to 28 atoms): 18 to 758 s each on 4 vCPUs (AMD EPYC, Intel Xeon)."]}